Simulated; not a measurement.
{"formula": "Ba2Zn2AsPO", "space_group": "Cm", "property": "elastic stiffness", "method": {"name": "r²SCAN, from the stresses under strains of about 1% with the atoms relaxed, at 0 K", "program": "dft", "known_error": "In our tests of r²SCAN on semiconductors and insulators without moments, the bulk modulus was typically 6% from the measured one (167 crystals), and the shear modulus 4%, mostly too high (57)."}, "notes": ["The constants are the independent ones, in Voigt's notation, with x along a and y in the plane of a and b.", "The first three moduli are a polycrystal's, as Hill's means of Reuss's and Voigt's bounds, and they give the sound speeds and the Debye temperature. The hydrostatic bulk modulus is a single crystal's, in the limit of zero pressure. The minimum conductivity is Cahill's estimate of what vibrations alone would carry in the same solid fully disordered, at high temperature, and isn't the crystal's.", "An elastically stable crystal can still have unstable vibrations.", "The remaining notes are on the crystal's structure and ground state.", "The gap of an oxide of Zn, Cd, In or tetravalent Sn in r²SCAN is often half the real one."], "values": {"bulk_modulus_GPa": 58.5, "shear_modulus_GPa": 34.5, "young_modulus_GPa": 86.5, "poisson_ratio": 0.25, "elastically_stable": true, "elastic_constants_GPa": {"C11": 120, "C12": 23.4, "C13": 35.8, "C22": 136, "C23": 39.2, "C33": 81.4, "C44": 32.0, "C55": 36.2, "C66": 31.3, "C15": 1.5, "C25": 10.9, "C35": -0.8, "C46": 5.2}, "density_g_per_cm3": 5.65, "hydrostatic_bulk_modulus_GPa": 57.6, "bulk_modulus_bounds_GPa": [57.6, 59.4], "shear_modulus_bounds_GPa": [33.2, 35.9], "universal_anisotropy_index": 0.44, "bulk_over_shear_modulus": 1.69, "young_moduli_along_x_y_z_GPa": [104, 114, 62.4], "linear_compressibilities_along_x_y_z_per_TPa": [5.14, 4.27, 7.95], "longitudinal_sound_speed_km_per_s": 4.3, "transverse_sound_speed_km_per_s": 2.47, "mean_sound_speed_km_per_s": 2.75, "debye_temperature_K": 291, "minimum_lattice_thermal_conductivity_W_per_m_K": 0.65}, "structure": {"cell": {"a": 12.127, "b": 4.076, "c": 7.43, "beta": 122.44}, "sites": [["Ba", "2a", 0, 0, 0], ["Ba", "2a", 0.0906, 0, 0.5762], ["Zn", "2a", 0.3505, 0, 0.1974], ["Zn", "2a", 0.7364, 0, 0.3608], ["As", "2a", 0.355, 0, 0.5588], ["P", "2a", 0.7386, 0, 0.023], ["O", "2a", 0.5437, 0, 0.2831]], "relaxed_in": "r²SCAN", "starting_structure": "a calculated one from the Open Quantum Materials Database"}, "ground_state": {"method": "r²SCAN", "program": "dft", "energy_above_hull_meV_per_atom": 37, "magnetic_order": "none"}, "run_times": {"this_property": ["r²SCAN relaxation in a fixed cell for the elastic constants, 9 runs (7 atoms, 135 k-points): from 9 s to 18 s (both of those: 4 steps) on 16 vCPUs (AMD EPYC), summing to 2.0 min."]}}